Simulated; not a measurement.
{"formula": "CaGe2O5", "space_group": "Pbam", "property": "orbital make-up of the electronic states", "method": {"name": "r²SCAN, with Löwdin's projections of the states", "program": "our DFT code", "known_error": "In our tests on 61 crystals, our DFT code and VASP agreed within 0.05 eV on a centre and 1 point on a share nine times in ten, but another choice of orbitals often changes a share by 10 to 60% of itself, and typically moves a centre by 0.1 eV, or by 0.3 for an early metal's d and 0.7 for a metal's p."}, "notes": ["Our DFT code projects the states on free atoms' orbitals, made orthogonal by Löwdin's method, and our own script averages over energy, so counts and shares are approximate.", "A shell's centre is the mean energy of the middle 80% of its filled states, over all its element's atoms, and its marks are the means around their 10% and 90% points. Its count includes its share of the bonds, so a formally empty shell has one too.", "What a shell has below the lowest energy that is counted, as in the 2s bands of N, O and F, is left out, so its count can be short.", "Energies are from the valence-band top, and states are counted down to −12 eV, or −17 for Ge 4s. A shell may have gaps between its marks, so its centre is a mean and needn't be a level. Weight in a distant band can pull a mark far out, and the centre too.", "The shares of the highest filled and the lowest empty state are means over any states that are degenerate with them. Those within 0.3 eV can differ, since a flatter band nearby can outweigh that state.", "The empty d shell of Ca is projected on for the shares, and not for the counts.", "The d shell of Ca is wide enough to take in part of the neighbours' states, so its weight in the filled states can be too high.", "The remaining notes are on the crystal's structure and ground state.", "The measured crystal that matches it was made under high pressure, and may be only metastable at normal pressure.", "The gap in r²SCAN is typically 20 to 30% too narrow, by our tests."], "caution": "Some of these results are doubtful; see the notes after them.", "values": {"filled_shells": {"Ge 4s": {"electrons_per_atom": 0.6, "centre_eV": -7.31, "lower_mark_eV": -8.8, "upper_mark_eV": -4.6}, "Ge 4p": {"electrons_per_atom": 1.0, "centre_eV": -4.16, "lower_mark_eV": -6.1, "upper_mark_eV": -2.2}, "O 2p": {"electrons_per_atom": 5.1, "centre_eV": -2.14, "lower_mark_eV": -5.8, "upper_mark_eV": -0.3}}, "shares_within_0.3_eV_of_the_valence_band_top_percent": {"O 2p": 96, "Ca 3d": 2, "the rest": 1}, "shares_within_0.3_eV_of_the_conduction_band_bottom_percent": {"Ge 4s": 40, "O 2p": 15, "Ge 4p": 2, "Ca 3d": 1, "the rest": 43}, "shares_of_the_highest_filled_state_percent": {"O 2p": 97, "Ca 3d": 1, "the rest": 2}, "shares_of_the_lowest_empty_state_percent": {"Ge 4s": 40, "O 2p": 12, "Ge 4p": 2, "Ca 3d": 1, "the rest": 46}}, "structure": {"cell": {"a": 7.315, "b": 8.293, "c": 5.722}, "sites": [["Ca", "4g", 0.1352, 0.3337, 0], ["Ge", "4e", 0, 0, 0.2466], ["Ge", "4h", 0.1086, 0.6458, 0.5], ["O", "4f", 0, 0.5, 0.2918], ["O", "4g", 0.1573, 0.0552, 0], ["O", "4h", 0.1567, 0.072, 0.5], ["O", "8i", 0.1057, 0.7926, 0.2602]], "relaxed_in": "r²SCAN", "starting_structure": "a measured one from the Crystallography Open Database"}, "ground_state": {"method": "r²SCAN", "program": "our DFT code", "energy_above_hull_meV_per_atom": 0, "magnetic_order": "none"}, "notes_on_the_results": {"notes": ["The rest of the states lies in shells that aren't named, such as most elements' outer s, or in no orbital, as between the atoms. At the conduction-band bottom it is so large that the named shells are a poor description. Most metals' empty p shells aren't projected on, so their neighbours' counts and shares take in part of that weight."]}, "run_times": {"this_property": ["Our DFT code, r²SCAN single point with density of states, 2 runs (32 atoms, 60 k-points, 560-point k-mesh for the density of states): 44 to 50 s each on 16 vCPUs (AMD EPYC).", "Of these, the runs added for the analysis of the shells used 13 vCPU-minutes.", "Of these, the runs added for the analysis of the band edges used 12 vCPU-minutes."]}}